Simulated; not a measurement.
{"formula": "CaAlO(BO3)", "space_group": "Ccc2", "property": "Seebeck coefficient against doping and temperature", "of": {"carriers": "electrons"}, "method": {"name": "Boltzmann equation at a constant relaxation time, on r²SCAN's bands with spin–orbit coupling", "program": "The DFT code and BoltzTraP2 26.3.1"}, "notes": ["BoltzTraP2 interpolated the bands from 81 k-points that symmetry leaves distinct, and misses further points near the edges by about 1 meV.", "Each mass is that of one parabolic band with as many electrons and the same conductivity or Seebeck coefficient.", "The values without an axis are for grains of all orientations side by side.", "While one sign of carrier conducts, the coefficient depends on how the relaxation time changes with energy, and not on its length. The second set of values has scattering in proportion to the density of states, which in doped crystals missed measurements by more, nearly always falling short, and sometimes had the wrong sign.", "The highest power factor is sought among the dopings of 10¹⁷ to 10²¹ per cm³ that give the coefficient the carriers' own sign, and leave the Fermi level within 0.5 eV of the gap.", "Doping only moves the Fermi level in the static crystal's bands, which is crude at 10²¹ per cm³. Phonon drag and polarons are left out, and whether the crystal can be so doped or so heated isn't calculated.", "The remaining notes are on the crystal's structure and ground state.", "The gap in r²SCAN is typically 20 to 30% too narrow, by our tests."], "caution": "Some of these results are doubtful; see the notes after them.", "structure": {"cell": {"a": 8.259, "b": 15.232, "c": 5.751}, "sites": [["Ca", "8d", 0.1426, 0.093, 0], ["Al", "8d", 0.0136, 0.294, 0.2713], ["B", "8d", 0.2368, 0.39, 0.5342], ["O", "8d", 0.0316, 0.2332, 0.018], ["O", "8d", 0.131, 0.0579, 0.5632], ["O", "8d", 0.1511, 0.3671, 0.7316], ["O", "8d", 0.1881, 0.3611, 0.3169]], "relaxed_in": "r²SCAN", "starting_structure": "a measured one from the Crystallography Open Database"}, "values": {"net_doping_per_cm3": [1e+18, 1e+19, 1e+20, 1e+21], "seebeck_coefficient_microvolt_per_K": {"300 K": [-412, -221, -72, null], "600 K": [-502, -306, -130, null], "900 K": [-556, -358, -173, null]}, "seebeck_coefficient_with_scattering_by_density_of_states_microvolt_per_K": {"300 K": [-363, -177, -48, null], "600 K": [-454, -260, -93, null], "900 K": [-506, -310, -130, null]}, "seebeck_coefficient_by_axis_microvolt_per_K": {"a": {"300 K": [-412, -221, -72, null], "600 K": [-502, -306, -130, null], "900 K": [-555, -358, -172, null]}, "b": {"300 K": [-412, -221, -73, null], "600 K": [-503, -307, -131, null], "900 K": [-557, -360, -175, null]}, "c": {"300 K": [-412, -220, -72, null], "600 K": [-502, -306, -130, null], "900 K": [-555, -358, -173, null]}}, "conductivity_over_relaxation_time_1e18_per_ohm_m_s": {"300 K": [0.052, 0.52, 5.0, null], "600 K": [0.051, 0.51, 5.0, null], "900 K": [0.05, 0.5, 4.8, null]}, "conductivity_over_relaxation_time_by_axis_1e18_per_ohm_m_s": {"a": {"300 K": [0.05, 0.5, 4.8, null], "600 K": [0.049, 0.49, 4.7, null], "900 K": [0.048, 0.47, 4.6, null]}, "b": {"300 K": [0.055, 0.55, 5.3, null], "600 K": [0.054, 0.54, 5.2, null], "900 K": [0.053, 0.53, 5.2, null]}, "c": {"300 K": [0.052, 0.51, 5.0, null], "600 K": [0.05, 0.5, 4.9, null], "900 K": [0.049, 0.49, 4.8, null]}}, "fermi_level_above_the_conduction_band_bottom_eV": {"300 K": [-0.06, 0.01, 0.14, null], "600 K": [-0.17, -0.05, 0.12, null], "900 K": [-0.31, -0.12, 0.1, null]}, "conductivity_mass_in_electron_masses": {"300 K": [0.54, 0.54, 0.56, null], "600 K": [0.55, 0.55, 0.57, null], "900 K": [0.57, 0.57, 0.58, null]}, "seebeck_mass_in_electron_masses": {"300 K": [0.53, 0.53, 0.54, null], "600 K": [0.54, 0.54, 0.54, null], "900 K": [0.54, 0.54, 0.54, null]}, "highest_power_factor_over_relaxation_time_1e10_W_per_m_K2_s": {"300 K": 3.0, "600 K": 8.4, "900 K": 15}, "doping_at_that_power_factor_per_cm3": {"300 K": 4e+19, "600 K": 9e+19, "900 K": 2e+20}, "seebeck_coefficient_at_that_power_factor_microvolt_per_K": {"300 K": -129, "600 K": -135, "900 K": -136}, "gap_of_these_bands_eV": 5.45}, "ground_state": {"method": "r²SCAN", "program": "dft", "energy_above_hull_meV_per_atom": 10, "magnetic_order": "none"}, "notes_on_the_results": {"notes": ["The bands have a gap of 5.45 eV, against a gap of 5.46 eV without spin–orbit coupling.", "Within 0.3 eV of their bottom, the conduction bands have minima at Γ (one valley).", "A null Seebeck coefficient at one doping is where the Fermi level would lie over 0.5 eV beyond the gap, which wasn't calculated."], "on_the_method": {"known_error": "In our only tests with gaps over 1 eV in r²SCAN, on three oxides and TiCoSb, whose gaps reach 2.2 eV, it fell short of all 14 measured coefficients, typically by a third."}}, "run_times": {"this_property": ["r²SCAN+SOC single point with band energies, 3 runs (28 atoms, 24 k-points): from 48 s (bands at 25 k-points) to 1.7 min (bands at 57 k-points) on 16 vCPUs (AMD EPYC), summing to 3.4 min.", "BoltzTraP2, band interpolation and Boltzmann transport (28 atoms, 42 bands, 81 irreducible k-points): 5 s on 4 vCPUs (AMD EPYC).", "BoltzTraP2, band interpolation and search for valleys (28 atoms, 42 bands, 81 irreducible k-points): 2 s on 4 vCPUs (AMD EPYC).", "Together these used 54 vCPU-minutes."]}}